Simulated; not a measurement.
{"formula": "Cs3Ca2SnCl9", "space_group": "P-3m1", "property": "effective masses", "method": {"name": "r²SCAN+rVV10 without spin–orbit coupling or phonons, as the bare bands' conductivity masses, averaged over each edge's carriers at 300 K", "program": "The DFT code and BoltzTraP2 26.3.1", "known_error": "We have no test on bands as narrow as its holes', whose masses depend strongly on the functional, and whose real carriers often hop as small polarons, while in our tests the electrons' masses of 12 semiconductors were 8% off HSE06's."}, "notes": ["A carrier's mass is the harmonic mean over directions.", "The distance to the next band is the least at one k-point, among the states within 0.1 eV of the edge.", "Spin–orbit coupling on its heavy atoms can change the masses markedly.", "The remaining notes are on the crystal's structure and ground state.", "The gap of a halide in r²SCAN+rVV10 is typically 25 to 35% too narrow, by our tests.", "With spin–orbit coupling a gap in r²SCAN+rVV10 is usually too narrow, so it needn't be nearer the real one than the gap without."], "caution": "Some of these results are doubtful; see the notes after them.", "structure": {"cell": {"a": 7.674, "c": 9.409}, "sites": [["Cs", "1a", 0, 0, 0], ["Cs", "2d", "1/3", "2/3", 0.3352], ["Ca", "2d", "1/3", "2/3", 0.8395], ["Sn", "1b", 0, 0, 0.5], ["Cl", "3e", 0.5, 0, 0], ["Cl", "6i", 0.1699, 0.8301, 0.6718]], "relaxed_in": "r²SCAN+rVV10", "starting_structure": "a calculated one from the Alexandria database"}, "values": {"electron_mass_mₑ": 0.95, "electron_masses_by_direction_mₑ": {"in the ab plane": 0.72, "along c": 2.9}, "electron_density_of_states_mass_mₑ": 0.98, "effective_density_of_conduction_states_at_300_K_per_cm3": 2.4e+19, "conduction_bottom_at": "A", "distance_to_the_next_conduction_band_eV": 0.12, "hole_mass_mₑ": 6.5, "hole_masses_by_direction_mₑ": {"in the ab plane": 4.5, "along c": 42}, "hole_density_of_states_mass_mₑ": 11, "effective_density_of_valence_states_at_300_K_per_cm3": 8.8e+20, "valence_top_at": "H", "distance_to_the_next_valence_band_eV": 1.39}, "ground_state": {"method": "r²SCAN+rVV10", "program": "dft", "energy_above_hull_meV_per_atom": 20, "magnetic_order": "none"}, "notes_on_the_results": {"notes": ["HSE06 puts the valence top at K, so the holes' masses may differ from these."]}, "run_times": {"this_property": ["r²SCAN+rVV10 single point with band energies, 5 runs (15 atoms, 18 k-points): from 14 s (bands at 24 k-points) to 40 s (bands at 320 k-points) on 16 vCPUs (Intel Xeon), summing to 2.4 min.", "BoltzTraP2, band interpolation and Boltzmann transport (15 atoms, 4 bands, 212 irreducible k-points): 2 s on 4 vCPUs (AMD EPYC).", "Together these used 38 vCPU-minutes."]}}